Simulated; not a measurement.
{"material": "amorphous La₄₈Ba₂₄Al₁₇Ti₁₁ oxide", "family": "optical oxide films and glasses", "design": {"base": "La", "second": "Ba", "second_percent": 24, "third": "Al", "third_percent": 17, "fourth": "Ti", "fourth_percent": 11}, "nominal_atomic_percent": {"Al": 6.98, "Ba": 9.86, "La": 19.71, "O": 58.93, "Ti": 4.52}, "method": "One cell of this glass, which learned potentials quenched from the melt and DFT then relaxed. One cell's values scatter about the glass's. Springs kept the hot anions from pairing. So fast a quench leaves more disorder than a real glass has, and the composition may really crystallise or unmix. VASP then calculated the cells in r²SCAN+rVV10 at one k-point, without spin. A cell counts as relaxed if no force is over 0.15 eV/Å. A learned potential proposes how the ions follow a strain or a field, and directions in which it slides are pinned. That can leave one cell's modulus a fifth too high. The moduli are Voigt's averages, an upper bound. Neighbours are counted within 1.32 times the cation's usual distance to its three nearest anions, and their means are over the cations. The mean bond length averages each kind of bond's median. The formation energy is from the elements' crystals and molecules, whose runs had their own cutoff and k-meshes, with no correction. The electrons' responses are plain r²SCAN's. The spectrum is of independent electrons on a finer mesh, with the empty bands raised by HSE06's shift. Tauc's line is fitted where α is 30,000 to 200,000 per cm, and no gap is given where it ends well below the cells' lowest transitions. The index is at 633 nm, from ε∞ in a finite field, with that spectrum's dispersion.", "check_against_measurements": {"summary": "Against measurements on dense films and bulk glasses of oxides and oxynitrides, this method's mean error, and its root-mean-square error in a change, were: density 1% low and 5% (45 cases); Young's modulus 18% low and 21% (29 cases); index 1% high and 3% (34 cases); dielectric constant κ 3% low and 37% (76 cases); Tauc gap 13% low and 23% (31 cases, and 1 with no value). Over amorphous materials of all sorts, they were 1% high and 2% for 50 bond lengths, and 1% high and 13% for 53 coordination numbers. No formation energy or thermal conductivity was compared.", "properties": {"density": {"bar": "met", "least_change_taken_as_resolved": "12%"}, "Young's modulus": {"bar": "missed, with an error in a change of 21% (23% among films), against a bar of 11% and 64% for predicting no change", "least_change_taken_as_resolved": "26%"}, "refractive index": {"bar": "missed, with an error in a change of 4.1% among films, against a bar of 3.5% and 19% for predicting no change", "least_change_taken_as_resolved": "7%"}, "dielectric constant κ": {"bar": "missed, with an error in a change of 37% (45% among films), against a bar of 15% and 90% for predicting no change", "least_change_taken_as_resolved": "57%"}, "Tauc gap": {"bar": "missed, with an error in a change of 23%, against a bar of 9% and 39% for predicting no change", "least_change_taken_as_resolved": "26%"}, "mean bond length": {"bar": "missed, with an error in a change of 2.7% among films, against a bar of 2% and 22% for predicting no change", "least_change_taken_as_resolved": "4%"}, "mean coordination number": {"bar": "missed, with an error in a change of 13% (15% among films), against a bar of 10% and 69% for predicting no change", "least_change_taken_as_resolved": "17%"}}}, "known_limit": "In the comparison with measurements, five of nine films with much La or Zr had a calculated κ of 1.6 to 1.8 times the measured one, though two of LaLuO₃ had a third too little. So a rise in κ that comes from adding either may not be real.", "atoms_in_the_cell": {"Al": 6, "Ba": 10, "La": 20, "O": 59, "Ti": 5}, "density_g_per_cm3": 5.354, "youngs_modulus_gpa": 59.573, "mean_coordination": 5.707, "mean_bond_length_angstrom": 2.391, "formation_energy_ev_per_atom": -3.457, "bulk_modulus_gpa": 54.796, "shear_modulus_gpa": 22.586, "failures": [], "structure_from_the_learned_potential": {"cubic_cell_side_angstrom": 11.944, "positions_angstrom": {"Al": [[6.796, 3.651, 11.622], [6.32, 4.093, 8.675], [10.315, 7.129, 9.048], [6.998, 9.24, 3.153], [1.111, 4.178, 4.751], [4.488, 2.193, 9.864]], "Ba": [[8.436, 6.543, 0.326], [5.359, 10.374, 9.425], [1.099, 3.606, 8.309], [1.487, 1.041, 3.627], [4.926, 8.971, 0.722], [9.686, 3.753, 9.607], [0.443, 9.776, 0.87], [5.137, 11.722, 4.236], [3.895, 5.731, 10.577], [4.367, 4.187, 5.916]], "La": [[8.123, 0.498, 8.241], [10.158, 1.368, 0.327], [7.114, 7.249, 9.139], [9.044, 9.866, 11.283], [10.559, 3.869, 2.915], [10.392, 1.9, 6.084], [8.456, 4.861, 6.41], [9.219, 11.587, 3.496], [2.285, 6.069, 2.651], [1.873, 8.554, 9.34], [4.54, 3.456, 2.205], [6.824, 0.557, 0.693], [11.383, 10.38, 6.547], [8.193, 8.795, 6.109], [0.751, 7.005, 6.257], [10.317, 7.6, 3.315], [4.334, 8.574, 6.221], [0.428, 0.303, 9.625], [1.395, 3.189, 0.314], [6.786, 5.89, 3.317]], "O": [[9.071, 6.135, 8.275], [3.155, 4.796, 0.85], [11.745, 2.405, 10.716], [4.47, 5.46, 3.395], [2.543, 10.604, 2.973], [3.887, 1.56, 5.765], [8.888, 1.99, 2.532], [1.83, 1.074, 7.686], [10.547, 6.212, 10.61], [2.898, 1.821, 10.578], [9.303, 8.537, 9.296], [7.636, 11.598, 10.275], [10.323, 0.991, 8.338], [4.6, 3.657, 8.901], [0.026, 2.839, 4.754], [6.439, 4.577, 1.127], [2.75, 7.472, 7.461], [5.498, 2.459, 11.307], [4.807, 11.519, 11.807], [6.521, 3.78, 4.477], [2.045, 11.165, 11.31], [9.01, 10.903, 6.677], [11.943, 7.216, 8.427], [3.976, 10.82, 6.872], [9.118, 3.344, 4.726], [1.465, 9.397, 5.616], [10.675, 8.325, 5.721], [6.46, 10.664, 2.277], [6.755, 7.854, 2.133], [0.739, 8.216, 2.952], [6.132, 9.23, 4.707], [6.133, 1.711, 2.694], [1.337, 5.015, 10.48], [0.172, 5.229, 1.069], [9.202, 5.702, 2.532], [10.965, 11.341, 11.232], [10.088, 8.447, 1.099], [7.726, 0.932, 4.919], [0.595, 10.249, 8.538], [11.194, 11.888, 4.672], [1.818, 4.78, 6.218], [4.741, 0.906, 8.683], [0.216, 5.59, 4.113], [10.635, 3.81, 7.252], [1.212, 7.655, 11.546], [8.158, 6.684, 5.067], [6.977, 8.535, 11.064], [2.955, 1.461, 1.385], [6.281, 8.673, 7.603], [8.666, 9.358, 3.754], [8.924, 11.51, 1.175], [11.808, 2.146, 1.757], [6.287, 5.42, 7.536], [8.247, 2.675, 11.634], [6.82, 4.824, 10.255], [3.252, 7.908, 4.084], [2.315, 3.766, 3.525], [7.528, 2.927, 8.145], [4.023, 8.276, 10.26]], "Ti": [[3.228, 0.441, 11.847], [0.265, 6.124, 11.431], [1.974, 9.172, 3.897], [7.578, 2.378, 3.847], [3.525, 0.621, 7.242]]}}, "structure_relaxed_by_dft": {"cubic_cell_side_angstrom": 11.946, "positions_angstrom": {"Al": [[6.787, 3.646, 11.627], [6.316, 4.08, 8.685], [10.303, 7.129, 9.037], [7.0, 9.234, 3.141], [1.125, 4.198, 4.74], [4.471, 2.183, 9.878]], "Ba": [[8.435, 6.522, 0.317], [5.361, 10.378, 9.442], [1.127, 3.637, 8.296], [1.502, 1.051, 3.624], [4.838, 8.97, 0.769], [9.7, 3.765, 9.609], [0.389, 9.818, 0.905], [5.166, 11.745, 4.254], [3.904, 5.746, 10.582], [4.4, 4.209, 5.927]], "La": [[8.165, 0.486, 8.262], [10.146, 1.356, 0.31], [7.108, 7.252, 9.148], [9.036, 9.853, 11.303], [10.58, 3.842, 2.926], [10.45, 1.903, 6.105], [8.431, 4.831, 6.404], [9.227, 11.575, 3.522], [2.285, 6.084, 2.636], [1.861, 8.543, 9.373], [4.524, 3.456, 2.206], [6.822, 0.544, 0.721], [11.415, 10.377, 6.543], [8.204, 8.771, 6.104], [0.763, 7.021, 6.26], [10.308, 7.553, 3.319], [4.325, 8.6, 6.2], [0.463, 0.311, 9.646], [1.396, 3.198, 0.324], [6.781, 5.88, 3.292]], "O": [[9.06, 6.154, 8.242], [3.163, 4.838, 0.844], [11.746, 2.408, 10.736], [4.468, 5.449, 3.43], [2.503, 10.614, 2.876], [3.893, 1.58, 5.749], [8.873, 1.979, 2.529], [1.811, 1.085, 7.662], [10.534, 6.215, 10.593], [2.883, 1.792, 10.598], [9.295, 8.536, 9.31], [7.637, 11.601, 10.307], [10.351, 0.997, 8.361], [4.59, 3.654, 8.92], [0.066, 2.838, 4.774], [6.426, 4.568, 1.133], [2.76, 7.487, 7.474], [5.484, 2.458, 11.322], [4.798, 11.515, 11.822], [6.559, 3.793, 4.509], [2.011, 11.178, 11.356], [9.035, 10.896, 6.651], [11.931, 7.222, 8.418], [3.987, 10.853, 6.831], [9.144, 3.292, 4.749], [1.51, 9.389, 5.59], [10.694, 8.331, 5.714], [6.459, 10.666, 2.275], [6.738, 7.851, 2.119], [0.732, 8.215, 2.963], [6.151, 9.223, 4.704], [6.121, 1.725, 2.692], [1.329, 5.04, 10.483], [0.145, 5.21, 1.069], [9.201, 5.652, 2.521], [10.946, 11.335, 11.199], [10.083, 8.411, 1.102], [7.683, 0.904, 4.887], [0.658, 10.269, 8.529], [11.228, 11.871, 4.655], [1.857, 4.803, 6.191], [4.709, 0.908, 8.682], [0.195, 5.596, 4.122], [10.652, 3.829, 7.258], [1.203, 7.659, 11.602], [8.172, 6.662, 5.048], [6.959, 8.524, 11.073], [2.959, 1.493, 1.407], [6.278, 8.678, 7.603], [8.672, 9.344, 3.733], [8.959, 11.483, 1.198], [11.798, 2.125, 1.747], [6.282, 5.405, 7.541], [8.256, 2.694, 11.635], [6.813, 4.82, 10.26], [3.296, 7.963, 3.987], [2.278, 3.792, 3.463], [7.536, 2.919, 8.149], [4.002, 8.311, 10.297]], "Ti": [[3.217, 0.434, 11.89], [0.247, 6.134, 11.447], [1.983, 9.193, 3.853], [7.579, 2.37, 3.848], [3.516, 0.636, 7.225]]}}, "run_times": ["melt and quench on the learned potential PET-MAD-S 1.6 (with VASP's single points, to correct its pressure), 6 runs (97 to 102 atoms): 4,691 to 7,178 s each on 4 vCPUs (AMD EPYC, Intel Xeon).", "r²SCAN+rVV10 relaxation in VASP, 6 runs (97 to 102 atoms): 691 to 4,965 s each on 16 vCPUs (AMD EPYC, Intel Xeon).", "r²SCAN response to a field in VASP, 4 runs (97 to 102 atoms): 3,032 to 5,124 s each on 16 vCPUs (AMD EPYC).", "r²SCAN+rVV10 force constants in VASP, 4 runs (97 to 102 atoms): 1,294 to 2,365 s each on 16 vCPUs (AMD EPYC, Intel Xeon).", "r²SCAN+rVV10 elastic constants in VASP, 6 runs (97 to 102 atoms): 1,716 to 3,848 s each on 16 vCPUs (AMD EPYC, Intel Xeon).", "HSE06 levels in VASP, 4 runs (97 to 102 atoms): 331 to 604 s each on 16 vCPUs (AMD EPYC, Intel Xeon).", "r²SCAN optical spectrum in VASP, 4 runs (97 to 102 atoms): 1,351 to 1,920 s each on 16 vCPUs (AMD EPYC, Intel Xeon)."]}